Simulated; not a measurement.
{"formula": "CaCu2Au4", "space_group": "I4/mmm", "property": "Mössbauer parameters", "of": {"nucleus": "197Au"}, "method": {"name": "r²SCAN", "program": "dft", "known_error": "Those of linear gold(I) were 11 to 38% too small, and those of square-planar gold(III) up to 1.9 mm/s off, most of all where the measured one is near zero."}, "notes": ["Spin–orbit coupling is left out, which can move the gradients at and beside Au. In our tests it moved some heavy elements' by next to nothing, and Bi's in Bi₂Se₃ by over half.", "The line was fitted to shifts from −1.47 to +2.45 mm/s, so one outside that range may be further off."], "structure": {"cell": {"a": 6.89, "c": 5.198}, "sites": [["Ca", "2a", 0, 0, 0], ["Cu", "4d", 0, 0.5, 0.25], ["Au", "8h", 0.2984, 0.2984, 0]], "relaxed_in": "r²SCAN", "starting_structure": "a calculated one from the Alexandria database"}, "values": {"sites": {"Au": {"isomer_shift_mm_per_s": null, "quadrupole_splitting_mm_per_s": 2.08, "Vzz_1e21_V_per_m2": 19.4, "asymmetry": 0.24, "Vzz_axis": "at right angles to c (towards a neighbouring Ca)"}}}, "ground_state": {"method": "r²SCAN", "program": "dft", "energy_above_hull_meV_per_atom": 33, "magnetic_order": "none"}, "notes_on_the_results": {"notes": ["The parameters are for atoms at rest. Velocities are for the γ ray of 77.3 keV. The splitting has the sign of eQVzz, for the ground level's tabulated quadrupole moment Q of +547 mb (Stone, IAEA, INDC(NDS)-0833, 2021).", "At Au the isomer shift comes out as +3.02 mm/s.", "By Löwdin's projections in the DFT code, Au's d orbitals hold 9.75 electrons, and dxy + dx²−y² − (dxz + dyz)/2 − dz² is 0.00, with z along the axis of Vzz. These counts move charge from anions to cations, so they compare only between sites with like neighbours, and to about 0.03 electron. A positive imbalance makes Vzz more positive, but uneven p orbitals, which aren't counted, often outweigh it.", "The isomer shift is against a source in Pt, from the density at the nucleus by a straight line that is fitted to the measured shifts of 12 sites. It misses those by nearly a fifth of their range, so the shift isn't given as a value."]}, "run_times": {"this_property": ["r²SCAN single point with electric field gradients (7 atoms, 16×16×16 k-mesh): 1.9 min on 4 vCPUs (Intel Xeon).", "r²SCAN single point with electric field gradients on a coarser k-mesh as a check (7 atoms, 1,536 k-points): 50 s on 4 vCPUs (Intel Xeon).", "r²SCAN single point (7 atoms, 720 k-points): 22 s on 4 vCPUs (AMD EPYC).", "Together these used 12 vCPU-minutes."]}}